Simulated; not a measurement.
{"formula": "MgAg4Al2", "space_group": "I4/mmm", "property": "electric field gradients and quadrupole couplings", "method": {"name": "r²SCAN", "program": "dft", "known_error": "In our tests on 74 crystals, 83 quadrupole couplings of various elements lay typically 10% from the measured ones, and within 25% four times in five, though small ones can be far off."}, "notes": ["The gradients are for atoms at rest. Vzz is the tensor's principal value of largest size. A coupling is the size of eQVzz/h, for the isotope's tabulated quadrupole moment Q (Stone, IAEA, INDC(NDS)-0833, 2021)."], "caution": "Some of these results are doubtful; see the notes after them.", "structure": {"cell": {"a": 6.573, "c": 5.835}, "sites": [["Mg", "2a", 0, 0, 0], ["Ag", "8f", 0.25, 0.25, 0.25], ["Al", "4c", 0, 0.5, 0]], "relaxed_in": "r²SCAN", "starting_structure": "a calculated one from the Alexandria database"}, "values": {"sites": {"Mg": {"Vzz_1e21_V_per_m2": 1.25, "asymmetry": 0.0, "isotope": "25Mg", "quadrupole_coupling_size_MHz": 6.03, "highest_NQR_line_MHz": 1.81}, "Ag": {"Vzz_1e21_V_per_m2": 8.3, "asymmetry": 0.11}, "Al": {"Vzz_1e21_V_per_m2": -0.68, "asymmetry": 0.56, "Vzz_axis": "at right angles to c", "isotope": "27Al", "quadrupole_coupling_size_MHz": 2.42, "highest_NQR_line_MHz": 0.689}}}, "ground_state": {"method": "r²SCAN", "program": "dft", "energy_above_hull_meV_per_atom": 95, "magnetic_order": "none"}, "notes_on_the_results": {"notes": ["By Löwdin's projections, Al's p orbital along the axis of Vzz holds 1.05 electrons, and the two across it 0.95 each on average. These counts move charge from anions to cations, so they compare only between sites with like neighbours, and to about 0.03 electron. In our tests an imbalance of under 0.2 electron followed the gradient poorly.", "At Mg and Ag, a coarser mesh of k-points may change the gradient by up to a quarter, or by 0.04 × 10²¹ V/m² where it is small."]}, "run_times": {"this_property": ["r²SCAN single point with electric field gradients (7 atoms, 15×15×15 k-mesh): 11 s on 16 vCPUs (Intel Xeon).", "r²SCAN single point with electric field gradients (7 atoms, 1,536 k-points): 26 s on 4 vCPUs (Intel Xeon).", "r²SCAN single point (7 atoms, 9×9×9 k-mesh): 22 s on 4 vCPUs (Intel Xeon).", "Together these used 6.1 vCPU-minutes."]}}